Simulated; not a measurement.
{"formula": "Co3S4", "space_group": "C2/m", "property": "altermagnetism and spin splitting", "method": {"name": "r²SCAN", "program": "dft", "known_error": "Its classing of a given order agreed with a second analysis for all 137 antiferromagnets in our tests, so it is as sure as the calculated order and structure."}, "notes": ["These values belong to the calculated collinear order, which may well not be the real one, and another order would have others.", "The remaining notes are on the crystal's structure and ground state.", "r²SCAN's large moments can open a gap in a chalcogenide or pnictide of Fe, Co or Ni that is really a metal, as FeSe is, though a real gap may also be over twice as wide.", "r²SCAN can choose the wrong magnetic order, or give one to a crystal that really has none."], "values": {"is_altermagnet": false, "largest_spin_moment_within_a_sphere_μB": 2.12}, "structure": {"cell": {"a": 11.992, "b": 3.363, "c": 5.825, "beta": 119.85}, "sites": [["Co", "2a", 0, 0, 0], ["Co", "4i", 0.2578, 0, 0.2679], ["S", "4i", 0.1356, 0, 0.4599], ["S", "4i", 0.3608, 0, 0.0252]], "relaxed_in": "r²SCAN", "starting_structure": "a calculated one from the Alexandria database"}, "ground_state": {"method": "r²SCAN", "program": "dft", "energy_above_hull_meV_per_atom": 65, "magnetic_order": "antiferromagnetic"}, "notes_on_the_results": {"notes": ["In the calculated order, spins are opposed in all of the Co1–Co1 pairs at 3.36 Å. An element's sites are numbered as they come in the structure. The real crystal's pattern can be another.", "It isn't an altermagnet, since a translation takes one spin's atoms to the other's, which makes the two spins' bands the same at every k-point. None of the orders that were searched is one.", "The remaining notes are on the crystal's structure and ground state.", "The crystal lies 65 meV per atom above another structure of this formula, a measured one (COD 1011005) in space group Fd-3m."]}}